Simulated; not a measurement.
{"formula": "LaIrO4", "space_group": "P2_1/c", "property": "Mössbauer parameters", "of": {"nucleus": "193Ir"}, "method": {"name": "r²SCAN", "program": "dft", "known_error": "These runs use the DFT code's usual PAW data, as the ground state did."}, "notes": ["The hyperfine field rests on the calculated magnetic order, leaves out its orbital and dipolar parts, which can be as large, and isn't given as a value. It has hardly been tested at this nucleus, and may be several times off.", "Spin–orbit coupling is left out, which can move the gradients at and beside Ir. In our tests it moved some heavy elements' by next to nothing, and Bi's in Bi₂Se₃ by over half.", "The gradients are those of the magnetic state, whose order, uneven filling of the orbitals or slight distortion can give a site a gradient or an asymmetry that the structure's symmetry forbids.", "The gradient at Ir depends on how its open d shell is filled, which spin–orbit coupling, left out here, can change. In our tests on four salts of Fe with nearly degenerate d orbitals, the splittings were mostly 1.6 to 3 times too large.", "The remaining notes are on the crystal's structure and ground state.", "Without a U, r²SCAN can turn an insulating oxide or halide with moments into a metal.", "The magnetic orders were compared without spin–orbit coupling, which is strong on Ir, and can change which is lowest.", "r²SCAN can give a metal moments that are too large, or that the real one lacks, and can choose the wrong order."], "caution": "The crystal's structure or ground state is in some doubt; see the notes after the results.", "structure": {"cell": {"a": 7.6, "b": 5.599, "c": 7.652, "beta": 101.92}, "sites": [["La", "4e", 0.1662, 0.226, 0.4069], ["Ir", "4e", 0.335, 0.7299, 0.2046], ["O", "4e", 0.117, 0.5264, 0.1749], ["O", "4e", 0.1762, 0.5054, 0.6347], ["O", "4e", 0.3331, 0.6555, 0.9524], ["O", "4e", 0.4511, 0.0751, 0.7875]], "relaxed_in": "r²SCAN", "starting_structure": "a calculated one from the Alexandria database"}, "values": {"sites": {"Ir": {"isomer_shift_mm_per_s": -0.36, "quadrupole_splitting_mm_per_s": 2.11, "Vzz_1e21_V_per_m2": 13.3, "asymmetry": 0.39, "Vzz_axis": "at 89° to its shortest bond (to O)", "contact_hyperfine_field_T": null}}}, "ground_state": {"method": "r²SCAN", "program": "dft", "energy_above_hull_meV_per_atom": 37, "magnetic_order": "antiferromagnetic", "kind_of_order_is_decided_in_this_method": false}, "notes_on_the_results": {"notes": ["The parameters are for atoms at rest. Velocities are for the γ ray of 73 keV. The splitting has the sign of eQVzz, for the ground level's tabulated quadrupole moment Q of +751 mb (Stone, IAEA, INDC(NDS)-0833, 2021).", "At Ir the calculation gives a contact hyperfine field of size 50.6 T.", "By Löwdin's projections in the DFT code, Ir's d orbitals hold 6.77 electrons, and dxy + dx²−y² − (dxz + dyz)/2 − dz² is −0.02, with z along the axis of Vzz. These counts move charge from anions to cations, so they compare only between sites with like neighbours, and to about 0.03 electron. A positive imbalance makes Vzz more positive, but uneven p orbitals, which aren't counted, often outweigh it.", "The isomer shift is against Ir metal, from the density at the nucleus by a straight line that is fitted to the measured shifts of 7 sites. So few sites make the known error itself unsure, and five of them are complex ions, which we calculated in salts of our own choice.", "The remaining notes are on the crystal's structure and ground state.", "The magnetic order is undecided, since the lowest states are too close to rank with confidence.", "Spin–orbit coupling takes the ground state's density of states at the Fermi level from 0.25 to 0.34 per eV per atom.", "By the formula's charges, its Ir has four 5d electrons, and in an octahedron spin–orbit coupling usually leaves such an ion with no moment (J = 0). So the real crystal may well have no moments on Ir, and no order of them. In our tests K₂OsBr₆ and Ba₂YIrO₆ kept their moments even with the coupling, though both are really non-magnetic (Warzanowski et al., doi:10.1103/PhysRevB.108.125120, 2023; and Hammerath et al., arXiv:1707.06027, 2017)."]}, "run_times": {"this_property": ["r²SCAN single point with electric field gradients (48 atoms, 168 k-points, spin-polarised): 96 s on 16 vCPUs (Intel Xeon).", "r²SCAN single point with electric field gradients on a coarser k-mesh as a check (48 atoms, 100 k-points, spin-polarised): 3.7 min on 16 vCPUs (Intel Xeon).", "r²SCAN single point (48 atoms, 168 k-points, spin-polarised): 2.6 min on 16 vCPUs (AMD EPYC).", "Together these used 2.1 vCPU-hours."]}}